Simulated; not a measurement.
{"material": "amorphous HfO₂", "defect": "Ge in place of Hf", "method": "These results are calculated by density functional theory, in the hybrid HSE06 unless a key names another functional. The film is modelled by 6 periodic cells, with no surface, which were chosen from 12 for a low energy and a wide gap. First the learned potential PET-MAD-S 1.6 quenched them from the melt at about 70 K/ps, with springs to keep hot anions from pairing. r²SCAN then aged each by keeping whichever of over 100 local disturbances lowered it, and r²SCAN+rVV10 relaxed it to zero stress. Plain r²SCAN then relaxed its atoms once more. Each site is a random Hf atom of a cell. The film only relaxes about the defect, and isn't melted or annealed with it, so an impurity that was there during growth may be bonded otherwise. Our plane-wave PAW DFT code relaxed each charge at fixed volume and spin, first in r²SCAN (500 eV) from distorted starts and from the neighbouring charges' structures, and then in HSE06 (450 eV) from the best of those, at Γ. Spin–orbit coupling and zero-point motion are left out. Charged cells have Kumagai and Oba's correction, and vertical levels that of Gake et al., both in our own code, with the film's dielectric constants from perturbation theory in r²SCAN, at Γ in one to three of its cells.", "known_error": "In our tests, mostly on vacancies, H and main-group guests in oxides and nitrides, a site's thermodynamic level in HSE06 moved by 0.05 eV in VASP at the same structures (root mean square), by 0.2 in a cell four times as large, and by 0.2 with 60% more starts, which moved a mean of six sites by 0.1. Most hardly moved, and a few by 1 eV or more. Those starts moved HSE06's vertical levels by 0.4 eV, and formation energies in both HSE06 and r²SCAN by 0.2, apart from two sites in Si₃N₄. Where we compared them, HSE06's gaps of such cells lay from about 1.5 eV under measured ones (SiO₂ and AlN) to about 1 over (Nb₂O₅), so whether a level near an edge is in a real film's gap isn't settled.", "check_against_measurements": "In HSE06, eleven vertical levels in amorphous oxides were 0.9 eV from measured absorption, photoemission and detrapping energies (root mean square), which misses our bar of 0.6, though an absorption also has the attraction that these leave out. The error in a change was 1.2 eV, against 2.1 for predicting none. HSE06's thermodynamic levels in two silicate glasses failed against redox potentials in melts: under 80% of pairs were in order, and changes were worse than predicting none. A melt compensates each charge and these cells don't, and the errors follow the defect's charge, by about 1 eV for each unit.", "definitions": "A level is the Fermi level at which two relaxed charges are equal in energy, whatever barrier lies between them. A vertical level keeps the atoms of its first charge, and has no attraction between electron and hole. Each method's edges are its own highest filled and lowest empty levels of the same cell with nothing added. They can be tail states, and they and the film's own traps can lie on the miscoordinated atoms that a fast quench leaves. U is the level at which a charge gains an electron less that at which it loses one. It is given only at sites where every carrier is on or beside the defect, and the spin on the Ge changes in both steps with no bond between anions made or broken, so its mean needn't be the difference of the mean levels. A carrier counts as spread if under about half of it lies in a sphere of 15 atoms' volume. So small a cell can't hold a shallow, hydrogen-like state. A state with no unpaired electron is spin-restricted. Each method has its own state of each charge, which is the lowest that it found, except that one with a spread carrier has to be 0.7 eV lower to count, and one with a carrier trapped elsewhere 0.5 eV. Charges that weren't tried can be lower, as the film itself can trap further carriers. A bond is any contact within 0.45 Å of the covalent radii's sum that no third atom bridges at over 80°. Formation energies have the Fermi level at the method's own valence edge, and exchange atoms with Ge and hcp Hf. They leave out what the glass itself gained, where undoing the defect shows a gain. If the Ge held all the change, its formal valence would be the charge plus 4. An atom's spin or share is that in its Voronoi cell.", "charges_tried": ["+1", "0", "−1", "−2"], "site": "5 of 6", "place_angstrom": [8.18, 6.65, 5.09], "bonds_of_the_Hf_that_was_there_in_r2scan": "O at 2.08, O at 2.11, O at 2.11, O at 2.15, O at 2.15, O at 2.15 Å", "the_host_cells_atoms_by_number_of_bonds_in_r2scan": {"Hf": {"5": 1, "6": 17, "7": 16, "8": 1, "9": 1}, "O": {"2": 2, "3": 48, "4": 22}}, "structure_before_relaxing_made_from_the_r2scan_host": {"lattice_angstrom": [[11.121, 0.202, -0.323], [0.203, 11.042, -0.149], [-0.323, -0.149, 10.817]], "positions_angstrom": {"Hf1": [4.98, 5.27, 3.17], "Hf2": [10.66, 5.91, 9.07], "Hf3": [10.78, 9.32, 4.62], "Hf4": [8.72, 0.39, 9.89], "Hf5": [2.32, 7.56, 9.04], "Hf6": [1.1, 0.61, 3.82], "Hf7": [5.89, 2.84, 9.09], "Hf8": [9.4, 3.11, 7.99], "Hf9": [2.0, 3.44, 8.98], "Hf10": [10.93, 4.09, 4.29], "Hf11": [3.6, 10.79, 1.56], "Hf12": [7.27, 9.58, 3.83], "Hf13": [7.41, 6.51, 8.43], "Hf14": [3.95, 2.83, 0.96], "Hf15": [3.06, 3.45, 5.33], "Hf16": [5.07, 8.08, 0.46], "Hf17": [4.77, 7.04, 6.09], "Hf18": [9.9, 5.91, 1.85], "Hf19": [1.32, 6.04, 6.31], "Hf20": [1.15, 1.34, 0.29], "Hf21": [9.69, 2.65, 1.61], "Hf22": [2.74, 8.35, 3.7], "Hf23": [10.43, 8.99, 8.41], "Hf24": [6.66, 0.23, 1.15], "Hf25": [2.11, 5.66, 0.87], "Hf26": [8.87, 1.4, 5.24], "Hf27": [3.83, 10.67, 5.91], "Hf28": [0.79, 0.04, 7.75], "Hf29": [7.2, 9.42, 6.94], "Hf30": [5.41, 1.33, 4.02], "Hf31": [8.52, 8.48, 0.38], "Hf32": [6.93, 5.32, 0.62], "Hf33": [4.43, 10.72, 9.2], "Hf34": [6.43, 3.91, 5.71], "Hf35": [0.59, 8.79, 1.26], "O36": [8.67, 4.35, 1.07], "O37": [10.14, 7.97, 1.64], "O38": [5.57, 1.1, 10.1], "O39": [9.6, 5.77, 3.84], "O40": [1.12, 7.64, 5.08], "O41": [0.56, 7.69, 10.29], "O42": [5.56, 6.47, 1.66], "O43": [5.19, 10.17, 0.38], "O44": [9.01, 8.42, 4.2], "O45": [1.25, 2.38, 4.8], "O46": [3.94, 3.25, 9.78], "O47": [5.96, 7.8, 7.59], "O48": [0.91, 9.47, 3.23], "O49": [6.46, 4.76, 9.46], "O50": [1.7, 5.43, 9.55], "O51": [2.92, 0.15, 7.9], "O52": [0.31, 6.98, 7.92], "O53": [10.58, -0.02, 9.11], "O54": [3.12, 10.57, 3.61], "O55": [3.07, 6.75, 7.3], "O56": [9.07, 7.45, 9.44], "O57": [3.5, 6.95, 0.02], "O58": [9.49, 2.67, 3.74], "O59": [3.82, 1.52, 5.39], "O60": [0.0, 3.83, 8.78], "O61": [4.81, 3.33, 3.99], "O62": [5.56, 10.47, 4.6], "O63": [1.73, 7.18, 2.15], "O64": [0.06, 5.55, 0.54], "O65": [4.97, 1.23, 2.02], "O66": [7.13, 9.21, 1.81], "O67": [4.55, 5.03, 5.66], "O68": [10.21, 1.58, 6.78], "O69": [8.44, 3.38, 6.28], "O70": [6.57, 8.01, 5.03], "O71": [6.51, 7.24, 10.26], "O72": [10.36, 2.31, -0.39], "O73": [5.53, 10.49, 7.42], "O74": [10.8, 5.14, 6.0], "O75": [7.87, 2.03, 8.84], "O76": [2.0, 3.34, 0.27], "O77": [7.16, 0.42, 3.14], "O78": [8.53, 7.67, 6.91], "O79": [7.39, 10.06, 10.35], "O80": [1.75, 4.89, 4.66], "O81": [3.7, 8.69, 5.56], "O82": [8.36, -1.0, 8.35], "O83": [6.99, 5.67, 6.59], "O84": [2.42, 1.56, 2.18], "O85": [3.38, 4.58, 2.01], "O86": [4.05, 6.82, 4.01], "O87": [1.18, 1.61, 9.02], "O88": [6.84, 5.29, 4.09], "O89": [5.77, 3.83, 1.31], "O90": [3.92, 8.78, 2.04], "O91": [2.39, 3.99, 7.09], "O92": [8.87, 5.04, 8.53], "O93": [8.27, 1.39, 0.86], "O94": [10.12, 9.84, -0.04], "O95": [8.08, 10.58, 5.48], "O96": [11.11, 1.24, 1.8], "O97": [1.44, 9.28, 8.47], "O98": [1.82, 10.35, 0.72], "O99": [5.49, 3.0, 7.24], "O100": [10.67, 9.74, 6.53], "O101": [1.69, 10.79, 5.66], "O102": [6.91, 2.06, 5.01], "O103": [10.45, 11.26, 4.11], "O104": [3.31, 0.96, -0.1], "O105": [8.13, 6.72, 1.45], "O106": [3.96, 8.71, 9.39], "O107": [11.02, 4.19, 2.27], "Ge108": [8.18, 6.65, 5.09]}}, "gap_in_hse06_ev": 5.72, "gap_in_r2scan_ev": 4.56, "levels": [{"charges": "+1/0", "above_valence_edge_in_hse06_ev": 0.74, "below_conduction_edge_in_hse06_ev": 4.98, "above_valence_edge_in_r2scan_ev": 0.08, "notes_on_hse06": ["Here the spin changes on the atoms beside the Ge, and hardly on the Ge itself."]}, {"charges": "0/−1", "above_valence_edge_in_hse06_ev": 3.73, "below_conduction_edge_in_hse06_ev": 1.99, "above_valence_edge_in_r2scan_ev": 2.79}, {"charges": "−1/−2", "above_valence_edge_in_hse06_ev": 2.46, "below_conduction_edge_in_hse06_ev": 3.26, "above_valence_edge_in_r2scan_ev": 1.72}, {"charges": "0/−2", "above_valence_edge_in_hse06_ev": 3.09, "below_conduction_edge_in_hse06_ev": 2.62, "above_valence_edge_in_r2scan_ev": 2.26}], "vertical_levels": [{"from_charge": "+1", "to_charge": "0", "above_valence_edge_in_hse06_ev": 2.31, "below_conduction_edge_in_hse06_ev": 3.41}, {"from_charge": "−1", "to_charge": "0", "above_valence_edge_in_hse06_ev": 1.36, "below_conduction_edge_in_hse06_ev": 4.36}, {"from_charge": "−1", "to_charge": "−2", "above_valence_edge_in_hse06_ev": 4.03, "below_conduction_edge_in_hse06_ev": 1.68}, {"from_charge": "−2", "to_charge": "−1", "above_valence_edge_in_hse06_ev": 1.14, "below_conduction_edge_in_hse06_ev": 4.58}], "u_by_charge_in_hse06_ev": {"−1": -1.27}, "states_in_hse06": [{"charge": "+1", "unpaired_electrons": 1, "carriers": "on or beside the defect", "lowest_of_the_charges_tried_at_fermi_levels": "below 0.74 eV", "formation_energy_in_r2scan_ev": 6.74, "correction_included_in_hse06_ev": -0.12, "bonds_of_the_added_Ge": "O at 1.81, O at 1.84, O at 1.86, O at 1.87, O at 1.96 Å", "atoms_with_most_spin": [{"atom": "O78", "spin": 0.85, "from_the_added_atom_angstrom": 1.8, "bonds": "Ge at 1.84, Hf at 2.41 Å"}], "other_minima": [{"uncorrected_energy_over_this_in_hse06_ev": 0.41, "unpaired_electrons": 1}], "unpaired_electrons_tried_in_either_method": [1], "starts": {"HSE06": 3, "r²SCAN": 22}, "largest_force_ev_per_angstrom": 0.038, "relaxed_positions_of_atoms_that_moved_over_0.15_angstrom": {"Hf1": [4.95, 5.11, 3.19], "Hf8": [9.49, 3.02, 8.13], "Hf13": [7.32, 6.38, 8.48], "Hf14": [3.83, 2.86, 1.21], "Hf17": [4.87, 6.9, 5.99], "Hf23": [10.56, 9.05, 8.57], "Hf29": [7.14, 9.8, 7.03], "Hf34": [6.57, 3.97, 5.99], "O47": [6.47, 8.0, 7.42], "O49": [6.5, 4.65, 9.6], "O56": [9.07, 7.47, 9.24], "O61": [4.26, 3.11, 3.48], "O67": [4.6, 4.74, 5.32], "O70": [6.66, 7.87, 4.79], "O73": [5.48, 10.69, 7.48], "O78": [8.49, 6.75, 6.41], "O83": [6.11, 5.61, 7.09], "O85": [3.35, 4.77, 1.91], "O88": [6.9, 5.37, 4.31], "O89": [5.78, 3.86, 1.54], "O94": [10.18, 9.76, -0.16], "O99": [5.58, 2.88, 7.32], "O102": [6.84, 2.33, 4.81], "Ge108": [8.14, 6.73, 4.6]}}, {"charge": "0", "unpaired_electrons": 0, "lowest_of_the_charges_tried_at_fermi_levels": "above 0.74 eV and below 3.09 eV", "formation_energy_in_r2scan_ev": 6.82, "bonds_of_the_added_Ge": "O at 1.74, O at 1.81, O at 1.83, O at 1.86 Å", "other_minima": [{"uncorrected_energy_over_this_in_hse06_ev": 0.29, "unpaired_electrons": 0}], "unpaired_electrons_tried_in_either_method": [0], "starts": {"HSE06": 2, "r²SCAN": 13}, "largest_force_ev_per_angstrom": 0.012, "relaxed_positions_of_atoms_that_moved_over_0.15_angstrom": {"Hf8": [9.5, 3.02, 8.1], "Hf14": [3.8, 2.89, 1.2], "Hf17": [4.95, 7.02, 6.04], "Hf25": [2.03, 5.78, 0.75], "Hf29": [7.09, 9.54, 6.95], "Hf30": [5.38, 1.47, 3.93], "Hf34": [6.58, 4.03, 5.99], "O47": [6.13, 7.97, 7.7], "O49": [6.52, 4.66, 9.63], "O59": [3.95, 1.61, 5.45], "O61": [4.17, 3.14, 3.41], "O62": [5.49, 10.6, 4.45], "O67": [4.67, 4.72, 5.25], "O70": [6.51, 8.3, 5.2], "O74": [10.93, 5.05, 6.05], "O78": [8.5, 7.0, 6.63], "O83": [6.09, 5.61, 7.13], "O85": [3.33, 4.83, 1.88], "O88": [6.95, 5.7, 4.53], "O89": [5.78, 3.93, 1.58], "O94": [10.18, 9.76, -0.17], "O95": [8.01, 10.73, 5.46], "O99": [5.62, 2.9, 7.32], "O102": [6.84, 2.47, 4.71], "Ge108": [8.37, 6.75, 4.91]}}, {"charge": "−1", "unpaired_electrons": 1, "carriers": "on or beside the defect", "formation_energy_in_r2scan_ev": 9.61, "correction_included_in_hse06_ev": 0.28, "bonds_of_the_added_Ge": "O at 1.85, O at 1.86, O at 1.99, O at 2.21 Å", "atoms_with_most_spin": [{"atom": "Ge108", "spin": 0.45}, {"atom": "O39", "spin": 0.17, "from_the_added_atom_angstrom": 2.2, "bonds": "Hf at 2.01, Hf at 2.12, Ge at 2.21 Å"}, {"atom": "O78", "spin": 0.12, "from_the_added_atom_angstrom": 1.8, "bonds": "Ge at 1.85, Hf at 2.29, Hf at 2.29, Hf at 2.83 Å"}], "unpaired_electrons_tried_in_either_method": [1], "starts": {"HSE06": 1, "r²SCAN": 20}, "largest_force_ev_per_angstrom": 0.034, "relaxed_positions_of_atoms_that_moved_over_0.15_angstrom": {"Hf1": [4.91, 5.14, 3.2], "Hf3": [10.94, 9.39, 4.7], "Hf14": [3.87, 2.84, 1.1], "Hf34": [6.6, 4.0, 5.76], "O39": [9.76, 5.87, 3.88], "O44": [9.13, 8.53, 4.27], "O47": [6.01, 7.93, 7.64], "O61": [4.3, 3.13, 3.55], "O67": [4.53, 4.85, 5.42], "O74": [10.92, 5.03, 6.1], "O83": [6.54, 5.74, 6.77], "O85": [3.32, 4.69, 1.86], "O88": [6.71, 4.87, 3.94], "Ge108": [8.41, 7.06, 5.16]}}, {"charge": "−2", "unpaired_electrons": 0, "carriers": "on or beside the defect", "lowest_of_the_charges_tried_at_fermi_levels": "above 3.09 eV", "formation_energy_in_r2scan_ev": 11.33, "correction_included_in_hse06_ev": 0.72, "bonds_of_the_added_Ge": "O at 1.94, O at 2.00, O at 2.09 Å", "other_minima": [{"uncorrected_energy_over_this_in_hse06_ev": 0.09, "unpaired_electrons": 0}], "unpaired_electrons_tried_in_either_method": [0, 2], "starts": {"HSE06": 2, "r²SCAN": 17}, "largest_force_ev_per_angstrom": 0.032, "relaxed_positions_of_atoms_that_moved_over_0.15_angstrom": {"Hf1": [4.88, 5.15, 3.21], "Hf34": [6.63, 4.05, 5.75], "O39": [10.16, 5.89, 3.73], "O44": [9.07, 8.57, 4.29], "O47": [5.95, 7.95, 7.71], "O59": [3.95, 1.56, 5.51], "O61": [4.29, 3.13, 3.55], "O67": [4.56, 4.87, 5.42], "O70": [6.63, 8.16, 5.19], "O74": [10.96, 4.93, 6.06], "O78": [8.51, 7.79, 7.06], "O83": [6.51, 5.77, 6.8], "O85": [3.34, 4.69, 1.85], "O88": [6.69, 4.83, 3.89], "O92": [8.84, 5.09, 8.38], "O99": [5.64, 3.09, 7.29], "O107": [11.07, 4.07, 2.14], "Ge108": [8.36, 6.99, 5.3]}}]}